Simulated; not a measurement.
{"step": "SiBr3CH3* → SiBr2CH3* + Br*", "face": "tetragonal MoSi₂(110)", "about": "Part of a network of reactions for the thermal atomic layer deposition of MoSi2 on itself. The slab was cut from the crystal at rev-vdW-DF2's lattice (a = 3.215, c = 7.867 Å), and is 6.8 Å thick, with its lowest 50% of atoms held and Mo and Si outermost. In rev-vdW-DF2 its surface energy is 8% above that of the lowest face that was tried, (112), at chemical potentials midway between those of the film's equilibria with its two neighbouring solids. In rev-vdW-DF2's tests of this slab with Cl, CO and an adatom, a finer k-mesh than the energies' moved an energy of adsorption by up to 0.005 eV (0.2%), a wider cell (where the site was the same) by 0.007 eV (0.3%), and more held layers by 0.04 eV (2.1%), where the percentages are of those energies' mean size. The film is taken to be this form of the crystal, though it may grow in another, or be amorphous.", "method": "Plane-wave PAW DFT in our DFT code. rev-vdW-DF2 made the structures and vibrations, from starts that learned potentials proposed, and r²SCAN+rVV10, optB88-vdW and RPBE are single points on those structures. optB88-vdW is close kin to rev-vdW-DF2, so their agreement shows little, and RPBE has no dispersion, so it binds large fragments too weakly. A star marks what is adsorbed. Each fragment is alone in its cell on a clean face, where a film that grows is crowded and rough. Energies are electronic, with no zero-point energy unless they say so. The slab is Mo28Si56, with its lowest 42 atoms held, in a cell of 1.25 nm² by 25 Å, with a dipole correction. Its k-mesh is 2×2 shifted for structures and 3×3 for energies, which are extrapolated from a Gaussian smearing of 0.2 eV. Each energy had a search for lower electronic states. rev-vdW-DF2's also tested for a magnet, and the other methods have spin only where it found one. Wavenumbers are with the slab held still, so by the reduced mass the stretch of a bond to one of its atoms is too low, by up to about half where that atom is much the lighter. Reactants and products are each at their lowest found, and apart, from runs that aren't among those timed here. For a metal complex that any cycle doses, a whole silane, H2, O2, O3 and N2O, that is only among the forms in which it lands from the gas. Free molecules and solids were relaxed in rev-vdW-DF2 too, in cells and meshes of their own, and each method has one cutoff for them and the slab. Atoms count as bonded within 1.22 times the sum of their covalent radii plus 0.1 Å, and hollows of different stacking aren't told apart.", "search": "The learned potential PET-MAD began 18 scans and 40 guesses with the bonds half made, and refined the lowest, which it also tried at 24 other places. Another learned potential climbed from 32 copies of the lowest tops. DFT tried 3 of the lowest paths, and a lower one may exist. Moves between sites and conformers are taken to be faster than the step. One calculator jumped between all these structures, which is the likely cause of any warning on its trajectory's energy.", "known_errors": ["Against 15 barriers of small molecules on Ru, Rh, Ir and NiAl, derived from measurements (three are those of functionals that match molecular beams, one of them RPBE), the mean absolute error was 0.41 eV (46% of the mean size) in rev-vdW-DF2, 0.50 (55%) in r²SCAN+rVV10, 0.35 (39%) in optB88-vdW and 0.16 (18%) in RPBE. On average rev-vdW-DF2 put the 7 from the gas 0.56 eV (77%) too low, the 5 splittings on the surface 0.29 eV (31%) too low and the 3 recombinations 0.28 eV (22%) too high. In rev-vdW-DF2, 29 differences between them of over 0.2 eV (0.87 on average) were 58% off, and 86% had the right sign. So rev-vdW-DF2 missed our pass mark (0.2 eV and 25%, with differences under 50% off and 85% right in sign). RPBE met it. Trends between faces are barely tested. No measured case had a halogen, a precursor or a large ligand, or was on Mo or a silicide.", "A random 162 steps were searched again on PET-MAD alone, about three times as hard and from another seed. In rev-vdW-DF2 its top was over 0.1 eV lower (about 14% of a typical barrier) in 24, and that much higher in 11. Only 10 of the lower ones were converged saddles that lead to the products, and those were at most 0.5 eV lower.", "As a test of the program alone, VASP made r²SCAN+rVV10 single points on the same structures for 1099 steps of smaller fragments without spin. Its barriers differed from our DFT code's by a mean 0.004 eV (0.6% of their mean size), and by at most 0.03."], "outcome": "The top is a saddle that was converged on DFT's forces, with a negative curvature along its mode. DFT relaxations from its two sides gave the structures before and after it. Those could stop at 0.05 eV/Å, so either may be a shelf and no true minimum.", "top_above_the_reactants_eV": {"rev-vdW-DF2": 0.36, "r²SCAN+rVV10": 0.36, "optB88-vdW": 0.41, "RPBE": 0.4, "range": "0.05 eV, 13% of their mean size (0.05 eV without RPBE)"}, "top_above_the_free_molecule_eV": {"rev-vdW-DF2": -1.93, "r²SCAN+rVV10": -1.82, "optB88-vdW": -1.92, "RPBE": -0.33, "range": "1.60 eV, 107% of their mean size (0.11 eV without RPBE)", "signs": "agree"}, "reaction_energy_eV": {"rev-vdW-DF2": -0.47, "r²SCAN+rVV10": -0.45, "optB88-vdW": -0.43, "RPBE": -0.49, "range": "0.06 eV, 13% of their mean size (0.04 eV without RPBE)", "signs": "agree"}, "rates": {"about": "By transition-state theory, at kT/h over the highest in free energy of the top and the two sides, with no tunnelling, diffusion or count of equivalent paths. Where two fragments meet, a constant is per site, and is to be multiplied by both coverages. The adsorbate's atoms vibrate harmonically on a rigid slab, with imaginary modes and those under 50 cm⁻¹ raised to that, which understates the entropy of what is loosely bound.", "°C": [200, 300, 400], "forward": {"rev-vdW-DF2_zero_point_change_to_the_top_eV": -0.01, "rev-vdW-DF2_prefactor_over_the_top_at_300_°C_per_s": "5.2e+12", "log10_rate_constant_per_s": {"rev-vdW-DF2": [9.0, 9.7, 10.1], "r²SCAN+rVV10": [9.0, 9.7, 10.1], "optB88-vdW": [8.4, 9.2, 9.7], "RPBE": [8.6, 9.3, 9.8], "range": [0.6, 0.5, 0.4], "range_without_RPBE": [0.6, 0.5, 0.4]}}, "backward": {"rev-vdW-DF2_zero_point_change_to_the_top_eV": 0.01, "rev-vdW-DF2_prefactor_over_the_top_at_300_°C_per_s": "1.4e+12", "log10_rate_constant_per_s": {"rev-vdW-DF2": [3.2, 4.8, 5.9], "r²SCAN+rVV10": [3.5, 5.0, 6.0], "optB88-vdW": [3.1, 4.7, 5.8], "RPBE": [2.5, 4.2, 5.4], "range": [1.0, 0.8, 0.6], "range_without_RPBE": [0.4, 0.3, 0.2]}}, "from_the_gas": {"about": "Of an ideal gas that is trapped at every collision, and then either leaves or takes this step, on 15 sites a nm².", "collisions_per_site_and_s_at_10_Pa": [4800.0, 4400.0, 4000.0], "log10_chance_per_collision": {"rev-vdW-DF2": [0.0, 0.0, 0.0], "r²SCAN+rVV10": [0.0, 0.0, 0.0], "optB88-vdW": [0.0, 0.0, 0.0], "RPBE": [-1.5, -2.0, -2.2], "range": [1.5, 2.0, 2.2], "range_without_RPBE": [0.0, 0.0, 0.0]}}}, "in_rev-vdW-DF2": {"apart": {"SiBr3CH3*": "Si to 1 Si; Br to 1 Mo (×3)", "Br*": "Br to 1 Mo", "SiBr2CH3*": "Si to 1 Mo and 1 Si; Br to 1 Mo (×2)"}, "along_the_path": {"before": {"eV_against_the_top_on_the_structures_mesh": -0.38, "parting_Si5–Br8_Å": 2.53, "bonded": "Si to 1 Si; Br to 1 Mo (×3)"}, "top": {"eV_against_the_top_on_the_structures_mesh": 0.0, "parting_Si5–Br8_Å": 4.13, "bonded": "Si to 1 Si; Br to 1 Mo (×2); Br to 1 Mo and 1 Si"}, "after": {"eV_against_the_top_on_the_structures_mesh": -0.68, "parting_Si5–Br8_Å": 3.59, "bonded": "Si to 2 Mo and 2 Si; Br to 1 Mo; Br to 1 Mo and 1 Si (×2)"}}, "at_the_top": {"bonds_to_the_slab_Å": {"Si5–Si(s)": [2.28], "Br6–Mo(s)": [2.79], "Br7–Mo(s)": [2.76], "Br8–Si(s)": [2.6], "Br8–Mo(s)": [2.77]}, "own_bonds_Å": {"C1–H2": 1.1, "C1–H3": 1.1, "C1–H4": 1.1, "C1–Si5": 1.87, "Si5–Br6": 2.49, "Si5–Br7": 2.38}, "bader_charge_e": -1.01, "bader_charges_e": {"C1": -0.73, "H2": 0.05, "H3": 0.04, "H4": 0.04, "Si5": 1.23, "Br6": -0.54, "Br7": -0.58, "Br8": -0.52}, "work_function_eV": {"clean": 4.45, "with_it": 4.45}, "d_band_centre_of_the_bonded_atoms_when_clean_eV": -0.11, "largest_move_of_a_slab_atom_Å": 0.12, "wavenumbers_cm-1": "42i 36 42 52 61 93 95 115 131 146 165 180 217 252 313 693 747 765 1218 1383 1386 2948 3033 3047", "structure_Å": "C1 0.00 0.00 3.74; H2 0.57 0.93 3.84; H3 -1.07 0.24 3.69; H4 0.19 -0.65 4.61; Si5 0.55 -0.93 2.21; Br6 2.96 -1.30 2.67; Br7 -0.43 -3.05 2.69; Br8 -0.34 3.10 2.33; Si(s) 1.02 -0.70 -0.01; Mo(s) 3.57 -1.29 -0.05; Mo(s) -0.71 -2.83 -0.05; Si(s) -0.72 4.24 0.03; Mo(s) 0.13 1.76 -0.04"}}, "notes": ["Past the top further bonds part, to give SiCH3* + 3 Br*, so the path doesn't end at the equation's products, and any backward rate follows only from detailed balance."], "run_times": ["a search for a fragment's poses with the learned potential PET-MAD (92 atoms): 930 s on 16 vCPUs (Intel Xeon).", "a search for a step's saddles with the learned potential PET-MAD (92 atoms): 1,241 s on 16 vCPUs (AMD EPYC).", "rev-vdW-DF2 search for a saddle and its ends in our DFT code, with the learned potential PET-MAD choosing the steps, 2 runs (92 atoms): 1,077 to 2,212 s each on 16 vCPUs (AMD EPYC, Intel Xeon).", "rev-vdW-DF2 relaxation of a slab in our DFT code (84 atoms): 23 s on 16 vCPUs (AMD EPYC).", "rev-vdW-DF2 single point on a slab in our DFT code, with a search for lower electronic states, 3 runs (84 to 92 atoms): 23 to 313 s each on 16 vCPUs (AMD EPYC).", "r²SCAN+rVV10 single point on a slab in our DFT code, with a search for lower electronic states, 2 runs (84 to 92 atoms): 89 to 178 s each on 16 vCPUs (AMD EPYC, Intel Xeon).", "optB88-vdW single point on a slab in our DFT code, with a search for lower electronic states, 2 runs (84 to 92 atoms): 34 to 203 s each on 16 vCPUs (AMD EPYC, Intel Xeon).", "RPBE single point on a slab in our DFT code, with a search for lower electronic states, 2 runs (84 to 92 atoms): 37 to 48 s each on 16 vCPUs (AMD EPYC, Intel Xeon).", "searches for saddles and their ends with a learned potential, and not DFT (92 atoms): 20 s on one shared H100.", "rev-vdW-DF2 force constants of an adsorbate by finite differences in our DFT code, 2 runs (92 atoms): 497 to 1,370 s each on 16 vCPUs (Intel Xeon)."]}